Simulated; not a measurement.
{"formula": "Ba2Cu2NpSe5", "space_group": "C2/m", "property": "orbital make-up of the electronic states", "method": {"name": "r²SCAN+rVV10, with Löwdin's projections of the states", "program": "our DFT code", "known_error": "In our tests on 61 crystals, our DFT code and VASP agreed within 0.05 eV on a centre and 1 point on a share nine times in ten, but another choice of orbitals often changes a share by 10 to 60% of itself, and typically moves a centre by 0.1 eV, or by 0.3 for an early metal's d and 0.7 for a metal's p."}, "notes": ["Our DFT code projects the states on free atoms' orbitals, made orthogonal by Löwdin's method, and our own script averages over energy, so counts and shares are approximate.", "A shell's centre is the mean energy of the middle 80% of its filled states, over all its element's atoms, and its marks are the means around their 10% and 90% points. Its count includes its share of the bonds, so a formally empty shell has one too.", "Energies are from the valence-band top, and states are counted down to −12 eV, or −17 for Ba 5p, Np 6d and Se 4p. A shell may have gaps between its marks, so its centre is a mean and needn't be a level. Weight in a distant band can pull a mark far out, and the centre too.", "In reality the 5f states of Np are much changed by spin–orbit coupling and by correlation, which are left out, so their figures are only a rough guide.", "The shares of the highest filled and the lowest empty state are means over any states that are degenerate with them. Those within 0.3 eV can differ, since a flatter band nearby can outweigh that state.", "The rest of the states lies in shells that aren't named, such as most elements' outer s, or in no orbital, as between the atoms. Most metals' empty p shells aren't projected on, so their neighbours' counts and shares take in part of that weight.", "The empty d shell of Ba is projected on for the shares, and not for the counts.", "The d shells of Ba and Np are wide enough to take in part of the neighbours' states, so their weight in the filled states can be too high.", "These states are calculated without spin–orbit coupling, which would split Ba 5p and Se 4p.", "The remaining notes are on the crystal's structure and ground state.", "A partly filled 5f shell has several states in r²SCAN, and a calculation can end in one that is up to 0.1 eV per atom above the lowest, with another gap and another ranking of the magnetic orders.", "The ground state's moments on neptunium are the spins alone, without the orbital moments that spin–orbit coupling brings. The real moments on neptunium, and their order, may be quite different, or they may vanish.", "r²SCAN puts the filled 5f levels of neptunium too high and the empty ones too low, so the real gap may be much wider than r²SCAN's.", "r²SCAN+rVV10 can choose the wrong magnetic order, or give one to a crystal that really has none."], "caution": "The crystal's structure or ground state is in some doubt; see the notes after the results.", "structure": {"cell": {"a": 14.038, "b": 4.219, "c": 9.661, "beta": 115.96}, "sites": [["Ba", "4i", 0.1755, 0, 0.6999], ["Cu", "4i", 0.4475, 0, 0.7082], ["Np", "2a", 0, 0, 0], ["Se", "2d", 0, 0.5, 0.5], ["Se", "4i", 0.1473, 0, 0.311], ["Se", "4i", 0.3839, 0, 0.0621]], "relaxed_in": "r²SCAN+rVV10", "starting_structure": "a calculated one, made by putting other elements into a structure from the Materials Project or the Crystallography Open Database and relaxing it with the learned potential PET-OMat"}, "values": {"filled_shells": {"Ba 5p": {"electrons_per_atom": 6.0, "centre_eV": -12.97, "lower_mark_eV": -13.7, "upper_mark_eV": -12.0}, "Cu 3d": {"electrons_per_atom": 9.7, "centre_eV": -2.03, "lower_mark_eV": -3.4, "upper_mark_eV": -0.8}, "Np 6d": {"electrons_per_atom": 2.4, "centre_eV": null, "lower_mark_eV": null, "upper_mark_eV": -1.3}, "Np 5f": {"electrons_per_atom": 4.0, "centre_eV": -1.11, "lower_mark_eV": -2.3, "upper_mark_eV": -0.6}, "Se 4p": {"electrons_per_atom": 4.9, "centre_eV": -2.74, "lower_mark_eV": -4.4, "upper_mark_eV": -0.8}}, "shares_within_0.3_eV_of_the_valence_band_top_percent": {"Se 4p": 47, "Cu 3d": 34, "Np 5f": 8, "Ba 5d": 4, "Np 6d": 2, "the rest": 4}, "shares_within_0.3_eV_of_the_conduction_band_bottom_percent": {"Np 5f": 73, "Se 4p": 16, "Cu 3d": 5, "Ba 5d": 2, "Np 6d": 2, "the rest": 3}, "shares_of_the_highest_filled_state_percent": {"Se 4p": 53, "Cu 3d": 33, "Np 5f": 10, "Ba 5d": 3, "the rest": 2}, "shares_of_the_lowest_empty_state_percent": {"Np 5f": 70, "Se 4p": 17, "Ba 5d": 6, "Cu 3d": 3, "the rest": 5}}, "ground_state": {"method": "r²SCAN+rVV10", "program": "our DFT code", "energy_above_hull_meV_per_atom": 0, "magnetic_order": "antiferromagnetic"}, "notes_on_the_results": {"notes": ["Part of Np 6d lies far down, among the s bands, which pull its lower mark down to −13.0 eV, and can pull its centre too, which comes out at −4.33 eV, so neither is given as a value.", "The highest energy at which Ba 5p holds most of the states is −12.74 eV, with no empty range between that and the next filled states.", "The remaining notes are on the crystal's structure and ground state.", "The ground state's band edges weren't searched for again with spin–orbit coupling, so its gap with that may be too wide."]}, "run_times": {"this_property": ["Our DFT code, r²SCAN+rVV10 single point with density of states, 2 runs (20 atoms, 80 k-points, 504-point k-mesh for the density of states, spin-polarised): 2.8 to 7.4 min each on 16 vCPUs.", "Of these, the runs added for the analysis of the shells (methods run: r²SCAN+rVV10) used 44 vCPU-minutes.", "Of these, the runs added for the analysis of the band edges (methods run: r²SCAN+rVV10) used 2.0 vCPU-hours.", "A calculation may also rest on runs that weren't added for it."]}}